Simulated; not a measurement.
{"formula": "SrLa3Zn2", "space_group": "P4/mmm", "property": "magnetic ground state among collinear orders", "method": {"name": "r²SCAN", "program": "dft", "known_error": "On metals with no moment on V to Ni or in an f shell in our tests, it told rightly whether a magnet has a net moment or is an antiferromagnet in 4 of 7, gave moments to 7 of 18 that have no magnetic order, and made weak magnets' moments several times too large. Its competing phases and elements may have used any of our builds. Put on one zero, their energies agreed within 0.13 meV per atom in nine of ten, but about one magnetic run in fifty ended in another state."}, "notes": ["The moments are spins alone, and a site's is that within a sphere whose radius is about 0.4 of its atom's shortest bond.", "A label such as La1 counts that element's sites, in the structure's order.", "r²SCAN can give a metal moments that are too large, or that the real one lacks, and can choose the wrong order."], "caution": "Some of these results are doubtful; see the notes after them.", "structure": {"cell": {"a": 3.839, "c": 13.506}, "sites": [["Sr", "1a", 0, 0, 0], ["La", "1d", 0.5, 0.5, 0.5], ["La", "2h", 0.5, 0.5, 0.2407], ["Zn", "2g", 0, 0, 0.366]], "relaxed_in": "r²SCAN", "starting_structure": "a calculated one from the Alexandria database"}, "values": {"magnetic_order": "antiferromagnetic", "kind_of_order_is_decided_in_this_method": true, "net_moment_μB_per_formula_unit": 0.0, "site_moments_μB": {"La1": [0.08, -0.08], "La2": [0.22, -0.22]}, "list_of_orders": [{"order": "the ground state's order (spins opposed in none of the La2–La2 pairs at 3.85 Å, all at 6.49 Å and none at 6.94 Å)", "energy_meV_per_magnetic_atom": -13.9}, {"order": "weak moments", "energy_meV_per_magnetic_atom": -7.7}, {"order": "parallel spins (0.2 μB on only half of the La)", "energy_meV_per_magnetic_atom": -6.5}, {"order": "parallel spins", "energy_meV_per_magnetic_atom": 0}]}, "ground_state": {"method": "r²SCAN", "program": "dft", "energy_above_hull_meV_per_atom": 41}, "notes_on_the_results": {"notes": ["By their coarse meshes of k-points, the list's energies can be several meV off.", "Spins are parallel out to 5.43 Å, and opposed in all of the La2–La2 pairs at 6.50 Å and in none at 7.01 Å. The spins form (001) layers 6.5 to 7.0 Å apart, two up and two down.", "This is the lowest state found from 14 collinear starts. The list's distances and energies, per magnetic atom, are from rougher runs with fewer k-points, on the structure relaxed from parallel spins. With the two compared states relaxed and with the full k-points, this state lies 15.1 meV per magnetic atom below the state that is the list's zero. The list leaves out the state without moments, which lies at +23. The atoms that count as magnetic here are 2/3 of the La."]}}